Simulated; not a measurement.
{"formula": "Cs2NbCl4F2", "space_group": "I4/mmm", "property": "band gap", "method": {"name": "HSE06, without phonons or spin–orbit coupling", "program": "dft", "known_error": "In our one test on a magnet of a 4d or 5d metal HSE06's gap was about 2 eV wider than the measured one, and in 44 magnetic insulators of 3d metals it missed by 0.7 eV on average."}, "notes": ["Whether the gap is direct is judged in the zone of the magnetic cell, which is twice as large as the crystal's primitive cell and folds its bands.", "Excitations within a partly filled d shell can absorb light far below this gap.", "An atomic sphere holds only a third to three quarters of a 4d or 5d ion's spin.", "The remaining notes are on the crystal's structure and ground state.", "r²SCAN+rVV10 can choose the wrong magnetic order, or give one to a crystal that really has none."], "values": {"band_gap_eV": 2.57, "gap_type": "direct", "least_direct_gap_eV": 2.57, "sizes_of_the_largest_moments_within_atomic_spheres_μB": {"Nb": 0.42}}, "structure": {"cell": {"a": 7.246, "c": 9.728}, "sites": [["Cs", "4d", 0, 0.5, 0.25], ["Nb", "2a", 0, 0, 0], ["Cl", "8h", 0.2401, 0.2401, 0], ["F", "4e", 0, 0, 0.1961]], "relaxed_in": "r²SCAN+rVV10", "starting_structure": "a calculated one from the Alexandria database"}, "ground_state": {"method": "r²SCAN+rVV10", "program": "dft", "energy_above_hull_meV_per_atom": 0, "band_gap_eV": 1.29, "magnetic_order": "antiferromagnetic"}, "run_times": {"this_property": ["HSE06 single point with band energies (18 atoms, 16 k-points, bands at 3 k-points, spin-polarised): 55 s on 16 vCPUs (Intel Xeon)."]}}